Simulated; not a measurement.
{"formula": "Mg4PtCu", "space_group": "I422", "property": "plasma frequency and Fermi velocity", "method": {"name": "r²SCAN", "program": "The DFT code and BoltzTraP2 26.3.1", "known_error": "In our tests on 28 metals, its plasma frequencies missed the measured ones by 13% in the median and were mostly too high, most of all in the magnets Fe and FeSn, at 1.7 and 2.6 times the measured."}, "notes": ["BoltzTraP2 interpolated the bands from 453 irreducible k-points. The sums over the Fermi surface are at 300 K, without spin–orbit coupling. The plasma frequency is Drude's, unscreened. All electrons are taken to have one mean free path λ, which isn't calculated. Correlations that make electrons heavier are left out."], "structure": {"cell": {"a": 6.409, "c": 5.303}, "sites": [["Mg", "8j", 0.3285, 0.8285, 0.25], ["Pt", "2a", 0, 0, 0], ["Cu", "2b", 0, 0, 0.5]], "relaxed_in": "r²SCAN", "starting_structure": "a calculated one from the Alexandria database"}, "values": {"plasma_frequency_eV": 6.08, "rms_fermi_velocity_1e5_m_per_s": 8.72, "resistivity_times_mean_free_path_1e-16_ohm_m2": 12.6, "lowest_plasma_frequency_eV": 5.06, "highest_plasma_frequency_eV": 6.53, "resistivity_times_mean_free_path_along_best_axis_1e-16_ohm_m2": 11.2, "resistivity_times_mean_free_path_along_worst_axis_1e-16_ohm_m2": 17.0}, "ground_state": {"method": "r²SCAN", "program": "dft", "energy_above_hull_meV_per_atom": 23, "magnetic_order": "none"}, "notes_on_the_results": {"notes": ["The plasma frequency is 6.53 eV in the ab plane and 5.06 along c, with a root mean square of 6.08. On their own k-mesh, these sums have 0.34 states per eV and atom at the Fermi level.", "The resistivity times λ is 11.2 × 10⁻¹⁶ Ω m² in the ab plane and 17.0 along c, with a harmonic mean of 12.6."]}, "run_times": {"this_property": ["r²SCAN single point with band energies, 4 runs (6 atoms, 432 k-points): from 12 s (bands at 75 k-points) to 40 s (bands at 320 k-points) on 4 vCPUs (AMD EPYC), summing to 2.0 min.", "r²SCAN single point with band energies (6 atoms, 432 k-points, bands at 453 k-points): 15 s on 16 vCPUs (AMD EPYC).", "BoltzTraP2, band interpolation and Boltzmann transport, 3 runs (6 atoms, 5 bands): from 10 s (75 irreducible k-points) to 13 s (453 irreducible k-points) on 4 vCPUs (AMD EPYC), summing to 33 s.", "Together these used 14 vCPU-minutes."]}}